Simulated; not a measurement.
{"material": "amorphous SiO₂/largely crystalline HfO₂ with an oxide layer of 75% Nd and 25% Sm", "family": "dipole layers between amorphous silica and largely crystalline hafnia", "design": {"dopant": "Sm", "codopant": "Nd", "share": 75}, "added_cations_1e14_per_cm2": {"Nd": 5.44, "Sm": 1.81}, "method": "Learned potentials made this structure. NEP89 quenched the two films, and PET-MAD relaxed them, and then, with every mass set to 25 u, melted the middle of the stack at 5000 K, held it at 3200 K for 4.5 ps, cooled it to 1400 K in 9 ps and then to 100 K, and relaxed it. r²SCAN in our DFT code at 500 eV (PAW, Γ point, dipole correction) then relaxed it for up to 12 steps, towards 0.12 eV/Å. Atoms tagged 0 stayed where the potentials put them, and those tagged 2 moved as one body. The undoped stacks' and crystalline oxides' values were calculated beforehand in our DFT code, with the same PAW files. A threshold shift is the vacuum step of a blank, which is the same stack with a layer of HfO₂, less this stack's. The learned potential is poor for open 4f shells, so it melted La in place of Nd, and only the DFT relaxation tells the two apart. There Nd is trivalent, with its 4f electrons held in the core, so their levels are left out of the gap. The learned potential is poor for open 4f shells, so it melted Y in place of Sm, and only the DFT relaxation tells the two apart. There Sm is trivalent, with its 4f electrons held in the core, so their levels are left out of the gap.", "check_against_measurements": "This method missed its check: for six elements, differences between mean shifts were 0.32 V off, where 0.25 was allowed and predicting no change gives 0.44. That supports a large change's direction, and not its size. The other quantities are unchecked. No measured shift was compared for Nd. No measured shift was compared for Sm.", "limits": "There is no silicon channel, gate metal or fixed charge, and the layer was put at the interface by hand. The potentials have no explicit long-range electrostatics. PET-MAD's energies favour large dipoles more than r²SCAN's do, so it probably exaggerates differences between layers. The slab's free faces can set its gap. The melt's height is fixed by an assumed volume for each oxide, which the added thickness mostly repeats.", "note": "This is one small glass. Its step scatters from glass to glass by 0.6 to 1.2 V, depending on the layer, so only the mean of many is a prediction. A state's shares are as our DFT code divides it among the atoms, and another division would give other shares.", "caution": "Some of these results are doubtful; see the notes after them.", "zero_of_the_shifts": "The blank only adds HfO₂ to HfO₂, which should shift nothing, yet its vacuum step lies 0.26 ± 0.05 V from that of the stack with no layer, for an unknown cause. So the zero of these shifts is unsure by about that much, and those from the blank were mostly more negative than the measured ones.", "threshold_shift_of_all_cells_V": {"mean": -0.48, "standard_error": 0.07, "cells": 128, "mean_from_the_stack_with_no_layer": -0.215}, "r2SCAN": {"vacuum_step_hafnia_less_silica_eV": -1.084, "slab_gap_eV": 4.31, "highest_filled_state_shares": {"Si": 0.01, "O": 0.94, "Hf": 0.0, "Sm": 0.0, "Nd": 0.04}, "lowest_empty_state_shares": {"Si": 0.0, "O": 0.4, "Hf": 0.6, "Sm": 0.0, "Nd": 0.0}, "threshold_shift_V": -0.768, "largest_force_left_eV_per_angstrom": 1.382, "dopants": {"Nd": {"effective_coordination_number": 5.36, "oxygen_bond_angstrom": 2.39, "share_of_its_oxygens_on_Si": 0.62, "share_of_its_oxygens_on_Hf": 0.33}, "Sm": {"effective_coordination_number": 5.0, "oxygen_bond_angstrom": 2.326, "share_of_its_oxygens_on_Si": 0.36, "share_of_its_oxygens_on_Hf": 0.55}}, "Si_O_Si_bridges": 40, "oxygens_on_one_Si": 16, "O_O_bonds": 0}, "structure_from_the_learned_potentials": {"cell_angstrom": [10.5, 10.5, 29.0], "elements": "Si Si Si O O O O O Si O O O O O O O O O Si O Si O O O Si O O O O O Si O Si O O Si Si O Si Si Si O O O Si O O O Si O O Si O Si Si O O O O O O O O Si O O O Si Si O Si Si Hf O O Hf Hf O Hf O O O O O O Hf O Hf O Hf Hf O O Hf Hf O O O O Hf O O Hf O O O O Hf Hf Hf O Hf O O O O O Hf O O O O O Hf O Hf Hf O Hf O O O Hf O Hf O O O O O Hf O O O O Sm O Nd O O O O O Nd Sm O O O Nd Nd O Nd O Nd", "tags": "10100011001001011011010010101011010110001111011001101101000110010101100012212221222112122222121212221112112111221111212111212122111122222121112111111111111111111111", "positions_angstrom": [[3.945, 10.21, 12.671], [5.356, 6.507, 5.678], [5.475, 1.699, 9.047], [4.18, 5.397, 5.517], [1.628, 4.806, 5.445], [1.114, 8.47, 7.612], [4.514, 2.531, 10.052], [2.599, 3.567, 11.653], [8.049, 5.33, 5.889], [6.78, 2.412, 8.342], [8.09, 10.253, 11.615], [6.089, 2.103, 5.826], [2.906, 4.525, 7.741], [3.587, 1.246, 12.192], [0.042, 10.028, 5.813], [10.406, 4.815, 11.75], [0.789, 7.46, 11.995], [6.75, 5.894, 5.084], [3.028, 5.575, 8.988], [5.4, 9.738, 12.066], [1.043, 8.726, 6.019], [5.338, 7.779, 9.722], [2.514, 9.02, 5.46], [9.442, 9.755, 8.146], [0.635, 1.72, 9.338], [4.476, 9.098, 7.364], [4.351, 6.606, 12.259], [7.927, 3.803, 6.398], [6.465, 1.638, 12.413], [8.487, 1.21, 6.595], [0.3, 4.638, 10.205], [2.102, 1.419, 9.983], [0.017, 8.71, 8.769], [4.399, 4.52, 14.988], [3.513, 2.834, 5.804], [1.19, 8.969, 11.65], [1.154, 8.334, 15.726], [0.571, 7.324, 5.359], [4.574, 1.642, 6.177], [4.758, 7.742, 8.198], [3.168, 2.26, 10.953], [9.961, 1.115, 10.292], [6.132, 0.506, 9.929], [9.594, 1.783, 12.882], [0.358, 5.767, 5.798], [0.521, 3.308, 9.395], [0.883, 9.156, 10.04], [5.62, 6.753, 7.26], [9.351, 6.058, 8.324], [1.613, 5.586, 9.86], [9.293, 5.104, 9.602], [4.083, 9.208, 5.783], [4.311, 5.388, 9.98], [4.514, 5.116, 16.537], [9.804, 0.37, 7.017], [9.576, 7.455, 9.139], [4.896, 7.964, 5.058], [0.142, 5.61, 7.419], [4.504, 1.344, 7.782], [1.545, 7.05, 14.784], [4.73, 3.884, 17.69], [0.369, 1.413, 7.722], [4.37, 0.25, 5.359], [5.181, 6.528, 10.854], [9.456, 5.36, 5.063], [3.048, 5.779, 16.882], [3.315, 7.041, 8.364], [6.518, 0.334, 11.517], [9.517, 0.608, 11.788], [8.207, 6.273, 7.21], [3.06, 4.377, 6.118], [7.349, 2.369, 6.806], [6.401, 7.519, 18.621], [9.854, 5.17, 23.885], [6.358, 7.977, 23.941], [8.111, 10.185, 19.762], [1.108, 9.128, 23.51], [9.856, 10.42, 23.886], [8.105, 3.878, 23.514], [2.859, 1.724, 16.373], [1.106, 7.658, 22.119], [1.105, 5.134, 21.927], [2.855, 5.171, 23.881], [9.819, 1.016, 20.274], [4.1, 10.344, 14.269], [2.856, 1.295, 22.411], [5.736, 6.218, 16.395], [8.108, 9.127, 23.514], [6.353, 2.728, 23.942], [6.355, 1.291, 22.416], [1.106, 3.878, 23.509], [8.104, 2.407, 22.128], [6.268, 3.668, 19.863], [2.857, 6.544, 22.411], [8.072, 4.808, 19.758], [4.615, 10.384, 21.928], [6.388, 0.977, 20.119], [2.857, 7.981, 23.936], [4.612, 5.135, 21.929], [4.607, 3.878, 23.512], [2.807, 1.066, 20.277], [4.665, 6.427, 18.68], [1.106, 10.344, 19.883], [8.107, 7.657, 22.125], [8.599, 6.103, 13.586], [10.373, 7.721, 16.6], [8.105, 5.131, 21.931], [2.961, 7.417, 18.39], [9.661, 7.494, 18.489], [2.718, 2.285, 18.367], [4.609, 7.659, 22.123], [9.854, 1.292, 22.414], [2.941, 3.738, 19.855], [8.087, 6.216, 18.261], [1.169, 3.706, 18.092], [6.488, 6.242, 20.293], [8.105, 10.382, 21.932], [6.435, 2.196, 18.229], [6.356, 5.168, 23.888], [4.478, 1.099, 18.42], [6.325, 8.948, 20.102], [6.706, 6.253, 11.351], [1.105, 10.384, 21.927], [9.77, 2.374, 18.258], [9.859, 7.98, 23.937], [4.632, 10.13, 19.818], [4.61, 9.128, 23.512], [1.104, 2.407, 22.12], [1.121, 4.952, 19.827], [9.8, 6.266, 20.258], [1.063, 6.481, 18.446], [8.16, 1.012, 18.241], [6.358, 6.542, 22.415], [4.607, 2.409, 22.122], [9.856, 6.543, 22.413], [6.357, 10.418, 23.89], [2.858, 10.421, 23.88], [4.822, 8.891, 18.041], [2.854, 2.73, 23.935], [8.017, 8.759, 18.245], [4.634, 4.832, 19.864], [2.739, 9.054, 19.648], [9.857, 2.73, 23.939], [0.829, 9.764, 15.081], [0.798, 4.107, 14.267], [9.2, 3.886, 13.488], [2.407, 8.637, 16.798], [8.916, 7.021, 11.69], [2.704, 9.308, 12.111], [2.793, 6.27, 20.297], [10.07, 9.034, 19.699], [10.042, 2.588, 16.276], [1.049, 1.066, 18.286], [0.812, 5.221, 16.229], [4.173, 10.413, 16.454], [7.086, 3.906, 14.103], [9.866, 3.756, 19.846], [0.092, 9.984, 12.304], [6.235, 5.974, 14.033], [2.159, 5.609, 12.827], [5.955, 1.449, 16.361], [0.953, 1.486, 14.91], [8.025, 3.511, 18.086], [5.407, 2.385, 14.319]]}, "structure_after_r2SCAN": {"cell_angstrom": [10.5, 10.5, 29.0], "elements": "Si Si Si O O O O O Si O O O O O O O O O Si O Si O O O Si O O O O O Si O Si O O Si Si O Si Si Si O O O Si O O O Si O O Si O Si Si O O O O O O O O Si O O O Si Si O Si Si Hf O O Hf Hf O Hf O O O O O O Hf O Hf O Hf Hf O O Hf Hf O O O O Hf O O Hf O O O O Hf Hf Hf O Hf O O O O O Hf O O O O O Hf O Hf Hf O Hf O O O Hf O Hf O O O O O Hf O O O O Sm O Nd O O O O O Nd Sm O O O Nd Nd O Nd O Nd", "tags": "10100011001001011011010010101011010110001111011001101101000110010101100012212221222112122222121212221112112111221111212111212122111122222121112111111111111111111111", "positions_angstrom": [[3.904, 10.047, 12.429], [5.356, 6.507, 5.678], [5.464, 1.74, 9.027], [4.18, 5.397, 5.517], [1.628, 4.806, 5.445], [1.114, 8.47, 7.612], [4.532, 2.676, 9.963], [2.783, 3.397, 11.84], [8.049, 5.33, 5.889], [6.78, 2.412, 8.342], [7.962, 10.098, 11.43], [6.089, 2.103, 5.826], [2.906, 4.525, 7.741], [3.704, 1.065, 11.854], [0.042, 10.028, 5.813], [10.357, 4.714, 11.748], [1.021, 7.097, 11.636], [6.75, 5.894, 5.084], [3.075, 5.554, 8.996], [5.385, 9.57, 11.952], [1.043, 8.726, 6.019], [5.305, 7.83, 9.724], [2.514, 9.02, 5.46], [9.442, 9.755, 8.146], [0.613, 1.646, 9.335], [4.476, 9.098, 7.364], [4.291, 6.618, 12.215], [7.927, 3.803, 6.398], [6.49, 1.49, 12.564], [8.487, 1.21, 6.595], [0.24, 4.587, 10.197], [2.14, 1.506, 9.848], [0.017, 8.71, 8.769], [3.671, 4.758, 14.45], [3.513, 2.834, 5.804], [1.182, 8.672, 11.465], [0.348, 8.494, 15.223], [0.571, 7.324, 5.359], [4.574, 1.642, 6.177], [4.758, 7.742, 8.198], [3.221, 2.238, 10.826], [10.078, 0.838, 10.29], [6.027, 0.574, 9.971], [9.549, 1.322, 12.809], [0.358, 5.767, 5.798], [0.29, 3.185, 9.5], [1.043, 9.144, 9.921], [5.62, 6.753, 7.26], [9.351, 6.058, 8.324], [1.673, 5.348, 9.859], [9.264, 5.098, 9.589], [4.083, 9.208, 5.783], [4.399, 5.408, 9.953], [3.622, 5.242, 16.03], [9.804, 0.37, 7.017], [9.612, 7.44, 9.165], [4.896, 7.964, 5.058], [0.142, 5.61, 7.419], [4.504, 1.344, 7.782], [0.531, 7.146, 14.31], [3.854, 4.024, 17.177], [0.369, 1.413, 7.722], [4.37, 0.25, 5.359], [5.201, 6.588, 10.852], [9.456, 5.36, 5.063], [2.151, 5.875, 16.321], [3.315, 7.041, 8.364], [6.463, 0.261, 11.52], [9.462, 0.199, 11.669], [8.207, 6.273, 7.21], [3.06, 4.377, 6.118], [7.349, 2.369, 6.806], [5.477, 7.517, 17.972], [8.884, 5.246, 23.288], [5.387, 8.053, 23.343], [7.158, 10.226, 19.176], [0.137, 9.204, 22.912], [8.886, 10.496, 23.289], [7.134, 3.953, 22.917], [2.166, 1.93, 15.904], [0.136, 7.734, 21.522], [0.134, 5.21, 21.33], [1.884, 5.246, 23.284], [8.905, 1.146, 19.633], [3.97, 10.316, 13.991], [1.886, 1.37, 21.814], [4.88, 6.37, 16.057], [7.138, 9.203, 22.917], [5.382, 2.803, 23.344], [5.385, 1.367, 21.819], [0.135, 3.954, 22.912], [7.133, 2.482, 21.53], [5.35, 3.728, 19.367], [1.886, 6.62, 21.814], [7.141, 4.91, 19.188], [3.644, 10.459, 21.331], [5.456, 1.02, 19.568], [1.886, 8.056, 23.339], [3.641, 5.21, 21.332], [3.636, 3.954, 22.914], [1.705, 1.249, 19.674], [3.699, 6.521, 18.259], [0.151, 10.444, 19.258], [7.136, 7.733, 21.528], [8.451, 5.601, 13.867], [9.445, 8.169, 16.054], [7.135, 5.207, 21.334], [1.983, 7.415, 17.895], [8.737, 7.635, 17.882], [1.795, 2.388, 17.85], [3.638, 7.734, 21.526], [8.883, 1.368, 21.816], [1.982, 3.876, 19.243], [7.235, 6.276, 17.626], [0.137, 3.731, 17.476], [5.596, 6.305, 19.678], [7.135, 10.458, 21.334], [5.486, 2.256, 17.713], [5.385, 5.244, 23.291], [3.545, 1.165, 17.96], [5.433, 8.994, 19.544], [6.739, 6.477, 11.451], [0.134, 10.459, 21.33], [8.79, 2.476, 17.747], [8.889, 8.056, 23.34], [3.76, 10.124, 19.26], [3.639, 9.204, 22.914], [0.133, 2.483, 21.523], [0.13, 5.025, 19.211], [8.858, 6.358, 19.662], [0.055, 6.499, 17.758], [7.219, 1.074, 17.674], [5.387, 6.618, 21.818], [3.636, 2.484, 21.524], [8.885, 6.619, 21.816], [5.386, 10.494, 23.293], [1.887, 10.496, 23.282], [3.926, 8.918, 17.532], [1.884, 2.806, 23.338], [7.053, 8.825, 17.643], [3.734, 4.858, 19.309], [1.794, 9.178, 19.059], [8.886, 2.806, 23.341], [0.541, 9.967, 14.574], [0.482, 3.94, 14.156], [8.234, 3.239, 13.388], [1.558, 8.613, 16.333], [9.181, 6.699, 12.013], [2.614, 9.197, 11.991], [1.714, 6.38, 19.725], [9.088, 9.133, 19.152], [8.841, 2.754, 15.631], [0.103, 1.108, 17.53], [-0.367, 5.37, 15.57], [3.148, 10.384, 15.969], [6.206, 3.921, 13.742], [8.908, 3.826, 19.318], [-0.262, 9.283, 12.057], [5.882, 6.068, 13.902], [2.038, 5.3, 12.938], [5.065, 1.655, 15.886], [0.257, 1.695, 14.872], [7.077, 3.595, 17.562], [4.551, 2.425, 13.867]]}, "notes_on_the_results": {"known_limit": "Where our DFT code holds a lanthanide's 4f shell in the core, it uses pslibrary's PAW files with an added f projector. That projector was set by agreement with VASP, so a repeat in VASP isn't wholly independent. "}, "run_times": ["melt and quench of 2 cells with the learned potential PET-MAD, 64 runs (164 atoms): 2,916 to 4,838 s each on 4 vCPUs (AMD EPYC, Intel Xeon).", "r²SCAN relaxation in our DFT code, 128 runs (164 atoms): 154 to 1,115 s each on 16 vCPUs (AMD EPYC, Intel Xeon).", "HSE06 single point in our DFT code, 4 runs (164 atoms): 474 to 1,267 s each on 16 vCPUs (AMD EPYC, Intel Xeon)."]}